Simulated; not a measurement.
{"formula": "BaH2SiP4O14", "space_group": "P-1", "property": "Seebeck coefficient against doping and temperature", "of": {"carriers": "holes"}, "method": {"name": "Boltzmann equation at a constant relaxation time, on HSE06's bands with spin–orbit coupling, as our own script fitted them to its levels and r²SCAN's", "program": "The DFT code and BoltzTraP2 26.3.1", "known_error": "In our only tests with gaps over 1 eV in r²SCAN, on three oxides and TiCoSb, whose gaps reach 2.2 eV, it fell short of all 14 measured coefficients, typically by a third. Our checks add no k-points between the lines that a note describes, so a value can occasionally be off by several times what they show, above all where many bands cross near an edge, as in a supercell."}, "notes": ["Each mass is that of one parabolic band with as many holes and the same conductivity or Seebeck coefficient.", "The values without an axis are for grains of all orientations side by side. In so low a symmetry the axes are the conductivity's principal ones, which are found anew at each doping and temperature.", "While one sign of carrier conducts, the coefficient depends on how the relaxation time changes with energy, and not on its length. The second set of values has scattering in proportion to the density of states, which in doped crystals missed measurements by more, nearly always falling short, and sometimes had the wrong sign.", "Doping only moves the Fermi level in the static crystal's bands, which is crude at 10²¹ per cm³. Phonon drag and polarons are left out, and whether the crystal can be so doped or so heated isn't calculated.", "The remaining notes are on the crystal's structure and ground state.", "The gap in r²SCAN is typically 20 to 30% too narrow, by our tests."], "caution": "Some of these results are doubtful; see the notes after them.", "values": {"net_doping_per_cm3": [1e+18, 1e+19, 1e+20, 1e+21], "seebeck_coefficient_microvolt_per_K": {"300 K": [767, 568, 370, 168], "600 K": [807, 609, 410, 210], "900 K": [838, 640, 441, 242]}, "seebeck_coefficient_with_scattering_by_density_of_states_microvolt_per_K": {"300 K": [758, 560, 362, 168], "600 K": [808, 609, 410, 211], "900 K": [833, 635, 436, 236]}, "seebeck_coefficient_by_axis_microvolt_per_K": {"best conducting": {"300 K": [770, 572, 373, 172], "600 K": [807, 609, 410, 209], "900 K": [833, 634, 436, 236]}, "second": {"300 K": [757, 558, 359, 156], "600 K": [802, 603, 405, 205], "900 K": [837, 639, 440, 242]}, "third": {"300 K": [783, 584, 386, 184], "600 K": [829, 631, 432, 233], "900 K": [869, 671, 472, 275]}}, "conductivity_over_relaxation_time_1e18_per_ohm_m_s": {"300 K": [0.0037, 0.037, 0.37, 3.4], "600 K": [0.0026, 0.026, 0.26, 2.4], "900 K": [0.002, 0.02, 0.2, 1.9]}, "conductivity_over_relaxation_time_by_axis_1e18_per_ohm_m_s": {"best conducting": {"300 K": [0.0064, 0.064, 0.64, 6.0], "600 K": [0.0046, 0.046, 0.45, 4.2], "900 K": [0.0034, 0.034, 0.34, 3.2]}, "second": {"300 K": [0.0039, 0.039, 0.38, 3.4], "600 K": [0.0025, 0.025, 0.25, 2.3], "900 K": [0.0019, 0.019, 0.19, 1.7]}, "third": {"300 K": [0.00093, 0.0093, 0.092, 0.9], "600 K": [0.00074, 0.0074, 0.074, 0.71], "900 K": [0.00064, 0.0064, 0.064, 0.62]}}, "fermi_level_below_the_valence_band_top_eV": {"300 K": [-0.18, -0.12, -0.06, 0.01], "600 K": [-0.41, -0.29, -0.17, -0.04], "900 K": [-0.64, -0.47, -0.29, -0.1]}, "conductivity_mass_in_electron_masses": {"300 K": [7.5, 7.5, 7.6, 8.2], "600 K": [11, 11, 11, 12], "900 K": [14, 14, 14, 15]}, "seebeck_mass_in_electron_masses": {"300 K": [8.3, 8.3, 8.2, 7.2], "600 K": [5.7, 5.7, 5.6, 5.2], "900 K": [4.8, 4.8, 4.8, 4.6]}, "highest_power_factor_over_relaxation_time_1e10_W_per_m_K2_s": {"300 K": 9.9, "600 K": 11, "900 K": 11}, "doping_at_that_power_factor_per_cm3": {"300 K": 8e+20, "600 K": 1e+21, "900 K": 1e+21}, "seebeck_coefficient_at_that_power_factor_microvolt_per_K": {"300 K": 189, "600 K": 210, "900 K": 242}, "gap_of_these_bands_eV": 7.86}, "structure": {"cell": {"a": 4.614, "b": 6.613, "c": 9.024, "alpha": 75.14, "beta": 85.55, "gamma": 75.82}, "sites": [["Ba", "1a", 0, 0, 0], ["H", "2i", 0.4582, 0.4583, 0.1693], ["Si", "1b", 0, 0, 0.5], ["P", "2i", 0.0954, 0.5614, 0.7376], ["P", "2i", 0.4138, 0.1687, 0.6651], ["O", "2i", 0.0736, 0.2285, 0.3642], ["O", "2i", 0.1137, 0.5613, 0.1658], ["O", "2i", 0.1491, 0.0743, 0.6483], ["O", "2i", 0.2884, 0.4258, 0.6267], ["O", "2i", 0.3206, 0.6118, 0.8349], ["O", "2i", 0.3542, 0.8524, 0.4616], ["O", "2i", 0.4871, 0.9093, 0.172]], "relaxed_in": "r²SCAN", "starting_structure": "a measured one from the Crystallography Open Database"}, "ground_state": {"method": "r²SCAN", "program": "dft", "energy_above_hull_meV_per_atom": 0, "magnetic_order": "none"}, "notes_on_the_results": {"notes": ["The holes are so heavy that they may hop rather than move in bands, which the calculation assumes.", "The bands are r²SCAN's, corrected by a fit to HSE06's own levels at 40 k-points. Near the edges the fit misses a point that is left out of it by about 2 meV, on average.", "The bands have a gap of 7.86 eV, against a gap of 6.67 eV in r²SCAN with spin–orbit coupling.", "Within 0.3 eV of their top, the valence bands have maxima at Γ (one valley), at the zone-boundary point k = (0, 0.5, 0) (one valley, 0.13 eV lower) and at a point near k = (0.15, 0.08, 0.5) (2 valleys, 0.20 eV lower). Here k is in the reciprocal axes of the conventional cell. Valleys with a barrier of under 15 meV between them count as one. Where two bands cross, the interpolation can make the crossing look like a valley.", "The sums count the calculated bands' states within 1.2 eV of the band edges, with BoltzTraP2's limit on the Fermi function's argument (fd._FD_XMAX) set to 60. For the second set, our script finds the mean squared velocity at each energy in bins of 0.005 meV, on up to eight randomly shifted k-meshes.", "BoltzTraP2 interpolated the bands from 1,444 k-points that symmetry leaves distinct, and misses further points near the edges by about 1 meV. The crystal's lattice planes lie up to 8.7 Å apart, so each k-point near a band edge was put on a line of 16 across the zone, at right angles to those planes. As a check, the sums were repeated with lines of half as many, and with a Fourier series that is smoother from one line to the next, each time with other random shifts. That changes the given tables of Seebeck coefficients and conductivities by 1% or less, with a coefficient's size taken as at least 86 μV/K and at most 500.", "The highest power factor is sought among the dopings of 10¹⁷ to 10²¹ per cm³ that give the coefficient the carriers' own sign, and leave the Fermi level within 0.5 eV of the gap. At 600 and 900 K it is still rising at one of those limits."]}, "run_times": {"this_property": ["r²SCAN+SOC single point with band energies, 5 runs (22 atoms, 40 k-points): from 14 s (bands at 10 k-points) to 56 s (bands at 108 k-points) on 16 vCPUs (AMD EPYC), summing to 2.6 min.", "Gaussian-process model of a hybrid's correction to the bands, 3 runs: 1 to 2 s each on 4 vCPUs (Intel Xeon), summing to 5 s.", "HSE06+SOC single point with band energies, 2 runs (22 atoms, 18 k-points, light settings): 92 s (bands at 12 k-points) and 1.9 min (bands at 18 k-points) on 16 vCPUs (AMD EPYC).", "r²SCAN+SOC single point with band energies, 11 runs (22 atoms, 40 k-points): from 62 s to 4.8 min (both of those: bands at 115 k-points) on 16 vCPUs (Intel Xeon), summing to 23 min.", "BoltzTraP2, band interpolation and Boltzmann transport, 3 runs (22 atoms, 13 bands): from 60 s (724 irreducible k-points) to 75 s (1,444 irreducible k-points) on 4 vCPUs (Intel Xeon), summing to 3.4 min.", "BoltzTraP2, band interpolation and search for valleys (22 atoms, 13 bands, 190 irreducible k-points): 4 s on 4 vCPUs (Intel Xeon).", "Together these used 8.0 vCPU-hours."]}}